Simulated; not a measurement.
{"formula": "SnRuS", "space_group": "P2_1/c", "property": "surface energy and work function", "of": {"face": "(1 1 -1)", "termination": "S, with Sn at 0.25 Å beneath it as cut"}, "method": {"name": "r²SCAN on a slab", "program": "dft", "known_error": "In our r²SCAN tests, work functions were 0.2 eV too low on average and up to 0.7 (37 faces of 16 crystals), and five elements' mean surface energies within 21% of measurement; compounds' are untested."}, "notes": ["The surface stress is rough: in our test on one face of a metal, it went from 0.8 to 1.9 N/m with the mesh and the thickness.", "The cut breaks 6.9 Sn–S (2.70 Å), 3.5 Ru–S (2.32 Å) and 3.5 Sn–Ru (2.70 Å) bonds per nm², besides 3.5 Sn–S (3.31 Å) and 3.5 Sn–Sn (3.46 Å) contacts, for the two new faces together.", "The slab is bare and stoichiometric. A learned potential (PET-OMat) chose its cut and starting positions, from which r²SCAN relaxed it. A reconstruction may have been missed, and no other thickness was tried.", "The values leave out spin–orbit coupling."], "caution": "Some of these results are doubtful; see the notes after them.", "values": {"surface_energy_J_per_m2": 0.75, "work_function_eV": 4.65, "tensile_surface_stress_averaged_over_directions_N_per_m": 0.7, "outer_atoms_move_out_from_slab_middle_A": {"S": 0.0}}, "structure": {"cell": {"a": 6.228, "b": 6.149, "c": 6.255, "beta": 108.86}, "sites": [["Sn", "4e", 0.1386, 0.13, 0.3757], ["Ru", "4e", 0.3081, 0.5206, 0.3128], ["S", "4e", 0.3549, 0.6396, 0.672]], "relaxed_in": "r²SCAN", "starting_structure": "a calculated one from the Alexandria database", "slab": {"atoms": 36, "thickness_A": 11.7, "surface_cell": {"a": 7.26, "b": 8.77, "gamma": 65.4}}}, "ground_state": {"method": "r²SCAN", "program": "dft", "energy_above_hull_meV_per_atom": 83, "magnetic_order": "none"}, "notes_on_the_results": {"notes": ["Relaxing moves Sn atoms by up to 1.0 Å, so the values are of a face that has rearranged, and may no longer end as it was cut."]}, "run_times": {"this_property": ["The learned potential PET-OMat, first guess at the structure, which DFT may not use (12 atoms): 12 s on 4 vCPUs (AMD EPYC).", "The learned potential PET-OMat, screening and relaxations of candidate slabs, 3 runs (at most 112 atoms): from 40 s (1 face) to 7.1 min (15 faces) on 16 vCPUs (AMD EPYC), summing to 9.0 min.", "r²SCAN relaxation in a fixed cell, 3 runs (cell with vacuum): from 47 s (24 atoms, 36 k-points, 5 steps) to 90 s (36 atoms, 25 k-points, 8 steps) on 16 vCPUs (Intel Xeon), summing to 3.2 min.", "r²SCAN single point, 6 runs: from 27 s (12 atoms, 952 k-points) to 1.9 min (36 atoms, 56 k-points, cell with vacuum) on 16 vCPUs, summing to 6.2 min.", "Together these used 4.9 vCPU-hours.", "These runs were for 3 cuts of its faces together."]}}